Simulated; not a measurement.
{"formula": "Sc4Ni2PdCu", "space_group": "R-3m", "property": "optical response and colour of a metal", "method": {"name": "r²SCAN", "program": "dft", "known_error": "In our tests on 21 metals, its reflectance near 633 nm missed the measured one by 4 percentage points in the median, but by 19 to 28 in copper, TiN and AuAl₂, and in an earlier test by 38 in VN."}, "notes": ["The spectrum is that of independent particles, without local fields or spin–orbit coupling. The free electrons' damping isn't calculated, but taken as 0.1 eV. The transitions between bands are smeared by 0.1 eV, and their lifetimes, which would smooth peaks and dips, are left out.", "A reflectance is a flat surface's at normal incidence, and the colour is that of its mirror reflection in daylight. They and ε are means over polarisations. The film is free-standing and has that mean ε, and the sunlight is AM1.5G. The sphere is far smaller than the wavelength, and a value for a range is a mean over photon energy. The dip is the lowest clear local minimum from 390 to 750 nm, and its place is only rough.", "The lowest plasmon is taken as the first energy at which ε₁ rises through zero with an ε₂ under 2, or under 5 if that zero is sharp. The strongest peak of energy loss can lie far higher. Over 8 eV ε₁ often grazes zero, so the plasmon can be many eV wide, and another zero could have counted. Its energy hasn't been tested against measurement."], "values": {"unscreened_plasma_energy_of_free_electrons_eV": 5.07, "polarisation_of_plasmon_and_onset": "none, as they are those of the mean ε", "lowest_plasmon_eV": 12.95, "interband_onset_eV": null, "reflectance_percent": {"450 nm": 33, "550 nm": 40, "633 nm": 42, "650 nm": 46}, "permittivity_at_633_nm": {"ε1": -1.5, "ε2": 7.3}, "dip_in_reflectance": {"wavelength_nm": 430, "reflectance_percent": 32}, "interband_ε2": {"0.5 eV": 64, "0.75 eV": 19, "1 eV": 10, "1.25 eV": 8.7, "1.5 eV": 7.7, "2 eV": 7.2, "3 eV": 8.4, "5 eV": 9.0}, "plasmonic_quality_−ε1/ε2_at_633_nm": 0.21, "colour_CIELAB": {"L*": 69, "a*": -1, "b*": 7, "C*": 7}, "sunlight_absorbed_by_an_opaque_piece_percent": 40, "daylight_through_a_10_nm_film_percent": 46, "width_of_hyperbolic_range_eV": 0.0, "absorption_of_a_small_sphere_in_water_um2_per_um3": {"400 to 700 nm": 24, "700 to 1350 nm": 8.8}, "mean_interband_ε2_from_800_to_2500_nm": 16}, "structure": {"cell": {"a": 4.536, "c": 22.249}, "sites": [["Sc", "6c", 0, 0, 0.1264], ["Sc", "6c", 0, 0, 0.3764], ["Ni", "6c", 0, 0, 0.2508], ["Pd", "3a", 0, 0, 0], ["Cu", "3b", 0, 0, 0.5]], "relaxed_in": "r²SCAN", "starting_structure": "a calculated one from the Alexandria database"}, "ground_state": {"method": "r²SCAN", "program": "dft", "energy_above_hull_meV_per_atom": 9, "magnetic_order": "none"}, "notes_on_the_results": {"notes": ["The mean ε₁ first rises through zero at 2.08 eV, but with an ε₂ of 8.1 that is too damped to count as a plasmon. The lowest zero that is sharp, or has little loss, is the plasmon at 12.95 eV.", "Up to 8 eV, the mean ε₂ of the transitions between bands has a local peak of 13 at 3.9 eV. It is already over 1 at 0.3 eV, the lowest energy that is looked at, so no onset is given. A clear window, in which it stays under 1 just above the plasmon, is looked for only where the plasmon lies under 5 eV.", "At 633 nm, depending on the polarisation, it reflects 41% across c and 44% along c, a contrast of 2 points by the unrounded values.", "Between 0.5 and 5 eV, a small sphere of it in water absorbs with its most prominent peak at 1.90 eV, where its cross-section for each volume is 28 μm² per μm³ and ε is −2.5 + 7.2i for the polarisation that absorbs most. By 5 eV that cross-section has risen further, to 57. The sphere's plasmon needs ε₁ near −3.5 and a small ε₂.", "From 4.45 eV to 4.55 eV, ε₁ is negative for one polarisation and positive for another, and that is the widest of several such stretches. But to count as hyperbolic it has to be larger in size than ε₂ in both, and no such range is 0.05 eV wide. Within that stretch it comes nearest at 4.51 eV, where ε is −0.42 + 11i across c and 0.34 + 11i along c."]}, "run_times": {"this_property": ["r²SCAN single point with independent-particle optics (8 atoms, 500 k-points, 135 bands, k·p interpolation between the k-points): 83 s on 4 vCPUs (AMD EPYC)."]}}